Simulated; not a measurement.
{"formula": "Nb3Sn", "space_group": "Pm-3n", "property": "the elastic constants, and the bulk, shear and Young's moduli, in a hybrid", "method": {"name": "small strains in a hybrid, starting from the crystal as relaxed in B3LYP", "program": "dft", "run_in": "B3LYP", "as_run": ["The DFT code strained the relaxed crystal in B3LYP. Its stresses are corrected for a coarse k-mesh by runs of r²SCAN. r²SCAN has next to no gap there, so that correction is rough. With unscreened exchange a metal's shear constants may be further off."], "by_quantity": ["elastic constant C₁₁, elastic constant C₁₂, elastic constant C₁₃, elastic constant C₃₃, elastic constant C₄₄, elastic constant C₆₆: B3LYP; from a calculation that gave no moduli"], "in_general": "The crystal is strained slightly along each independent direction, in the hybrid that relaxed it and its own magnetic order. Each cell's atoms are relaxed on a coarse k-mesh, and r²SCAN's change of stress on a fine one corrects for that, except in a magnetic or correlated insulator, or where a strain nearly closes r²SCAN's gap. The moduli are Hill's means at 0 K. The DFT code relaxes the crystal and each strained cell's atoms, and gives the stresses. Our own scripts combine them and fit the constants."}, "caution": "Some of these results are doubtful; see the notes after them.", "values": {"bulk_modulus_in_GPa": null, "shear_modulus_in_GPa": null, "Young's_modulus_in_GPa": null}, "structure": {"cell": {"a": 5.341}, "sites": [["Nb", "6c", 0.25, 0, 0.5], ["Sn", "2a", 0, 0, 0]], "relaxed_in": "B3LYP", "starting_structure": "a measured one from the Crystallography Open Database"}, "notes_on_the_results": {"notes": ["The DFT code strained the relaxed crystal in B3LYP. Its stresses are corrected for a coarse k-mesh by runs of r²SCAN. r²SCAN has next to no gap there, so that correction is rough. With unscreened exchange a metal's shear constants may be further off.", "Elastic constants in GPa (atoms relaxed under strains of about 2%): C₁₁ = 172, C₁₂ = 157, C₄₄ = −2.1.", "The crystal is mechanically unstable, and has no moduli: the strain ε₆ lowers its energy.", "A strain moves atoms by up to 0.07 Å, so a constant may depend on the strain's size.", "With 128 k-points on the coarse mesh in place of 125, it isn't clearly stable either."], "on_the_method": {"caveats": ["The crystal is mechanically unstable, and has no moduli: the strain ε₆ lowers its energy.", "With 128 k-points on the coarse mesh in place of 125, it isn't clearly stable either."]}}, "run_times": {"this_calculation": ["r²SCAN relaxation in a fixed cell for the elastic constants, 3 runs (8 atoms, 13×13×13 k-mesh): from 9 s (1 step) to 74 s (6 steps) on 16 vCPUs, summing to 2.5 min.", "B3LYP relaxation in a fixed cell for the elastic constants, 2 runs (8 atoms, 5×5×5 k-mesh): 2.7 min (5 steps) and 3.3 min (6 steps) on 16 vCPUs (AMD EPYC).", "r²SCAN single point for the elastic constants, 4 runs (8 atoms): from 5 s (5×5×5 k-mesh) to 8 s (128 k-points) on 4 vCPUs, summing to 26 s.", "r²SCAN single point for the elastic constants, 2 runs (8 atoms, 13×13×13 k-mesh): 11 to 19 s each on 16 vCPUs.", "B3LYP single point for the elastic constants, 2 runs (8 atoms, 128 k-points): 1.9 to 2.1 min each on 16 vCPUs (Intel Xeon).", "Together these used 3.5 vCPU-hours."]}}